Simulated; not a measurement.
{"material": "amorphous Al₀.₈Sc₀.₂O₁.₅ on 4H-SiC", "family": "amorphous insulators on GaN and silicon carbide", "design": {"channel": "4H-SiC", "host": "Al", "guest": "Sc", "share": 0.2, "nitrogen": 0}, "what": "band alignment of amorphous Al₀.₈Sc₀.₂O₁.₅ on 4H-SiC(0001)", "method": "The line-up is the mean of 10 stacks in r²SCAN, and the insulator's edges are the median of 6 vibrating cells in dielectric-dependent PBE0. All were quenched with the learned potential PET-MAD. The channel's edges are HSE06's, with spin–orbit coupling. The code is our DFT code, but for the channel's lattice and spin–orbit shift and the permittivity, which are VASP's. The interfaces are abrupt, with no interlayer. A stack has a gap if r²SCAN gives it over 0.3 eV at its one k-point. The others are averaged in, and the barriers are unsound if they are the majority. VASP is version 6.6.1, in our patched build r9 for the channel, and our patched build r10 for the permittivity. Stacks and cells of the glass are tested by their structures, with limits of our own, and those that fail are left out of the means. A stack fails if no chain of bonds leads through its insulator, if it holds a molecule of N₂, or if it partly crystallised. A cell of the glass fails for either of the last two reasons, and also counts as partly crystallised if neighbouring cations' bond-order vectors q₆ overlap by over 0.5 on average. One with a bond between two anions is also run in r²SCAN on 2×2×2 k-points, and fails unless it has a gap of at least 0.5 eV there. Any that fail several tests are counted under only one. The method's own check against measurements was made without these tests. PET-MAD gives forces in two ways, as the gradient of its energy and by a quicker direct prediction, which needn't agree with it. The glass alone was quenched with the gradient. The stacks, and the glasses in the method's own check against measurements, were quenched with the direct forces. On average, the middles of the stacks' films are 85% as dense as the glass. The optical permittivity is from r²SCAN in VASP.", "check_against_measurements": {"summary": "Barriers for holes were compared with 18 photoemission values from three groups, mostly of simple oxides on GaN. A change of insulator within one group's values was 0.63 eV off, against 1.03 eV for predicting no change, but among the metal oxides alone it was hardly better than predicting no change. Barriers for electrons failed the same check (1.6 eV off, no better than no change), and oxynitrides, the interface's own dipole and the other properties are unchecked.", "properties": {"barrier for holes": {"bar": "missed, with an error in a change of 0.63 eV, where 0.5 was allowed and predicting no change gives 1.03", "least_change_taken_as_resolved": "0.65 eV"}}, "failed": {"barrier for electrons": "an error in a change of 1.63 eV, against a bar of 0.50 and 1.60 for predicting no change"}}, "known_limit": "Against 12 measured cases on GaN and SiC, ten of this method's conduction edges were within about 0.8 eV, as often high as low. MgO's was about 3 eV too low, and that of an oxide of Al and Ti 1.5 eV too high. So a change in the barrier for electrons between insulators was no better than predicting none.", "caveats": ["By our own rule, a cell is partly crystallised if its cations' strongest Bragg peak is over half a perfect crystal's. Glassy ones have 0.15 to 0.4 of it, and some lie between.", "The hybrid's gaps of these glasses can miss those of real films by about 2 eV either way. Silica's is 9.9 eV against a measured 8.9 (Afanas'ev and Stesmans, 2000), and MgO's barriers on GaN are 2.3 eV for holes and 0.1 for electrons, against a measured 1.2 and 2.8 (Supardan and colleagues, 2019)."], "against_photoemission": "This very pair wasn't compared. In the check's Al₂O₃ on 4H-SiC, the insulator's conduction edge over the channel's valence edge is 0.82 eV below one group's measured value, and the barrier for holes is 0.71 eV above one group's measured value. This design may miss by another amount.", "percent_of_stacks_with_a_gap": 100.0, "channel_gap_ev": 3.137, "values": {"electron_barrier_ev": 1.197, "hole_barrier_ev": 2.56, "insulator_gap_ev": 6.894, "density_g_cm3": 3.161, "optical_permittivity": 3.013}, "standard_errors_of_sampling": {"electron_barrier_ev": 0.096, "hole_barrier_ev": 0.114, "insulator_gap_ev": 0.081, "density_g_cm3": 0.025, "optical_permittivity": 0.022}, "tests_of_the_structures": {"stacks": {"calculated": 10, "passed": 10}, "cells_of_the_glass": {"calculated": 6, "passed": 6}}, "definitions": "The barrier for holes is the channel's valence edge less the insulator's, and that for electrons is the insulator's conduction edge less the channel's. By our own rule, the glass's valence edge passes over one filled level for every 20 anions, which in oxides usually puts it 0.2 to 0.7 eV under the highest, and with nitrogen can put it further. Its conduction edge passes over up to as many empty levels that are spread over fewer than ten atoms.", "run_times": ["r²SCAN and HSE06 on the channel's crystal in our DFT code (8 atoms): 8 s on 16 vCPUs (Intel Xeon).", "melt and quench of the insulator on the channel with PET-MAD, 10 runs (290 atoms): 702 to 3,995 s each on 16 vCPUs (AMD EPYC, Intel Xeon).", "r²SCAN relaxation of the stack in our DFT code, 10 runs (386 atoms): 147 to 350 s each on 16 vCPUs (AMD EPYC, Intel Xeon).", "melt, quench and vibrations of the glass with PET-MAD, on its energy's gradient, 6 runs (125 atoms): 2,497 to 2,616 s each on 4 vCPUs (Intel Xeon).", "r²SCAN relaxation of the glass in our DFT code, 6 runs (125 atoms): 159 to 371 s each on 16 vCPUs (Intel Xeon).", "levels of the glass in our DFT code, once with HSE06 and twice with dielectric-dependent PBE0, 6 runs (125 atoms): 276 to 1,041 s each on 16 vCPUs (Intel Xeon)."]}